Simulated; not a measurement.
{"step": "Al(acac)(CH3)2* → Al(CH3)2* + acac*", "abbreviations": {"acac": "acetylacetonate, C5H7O2"}, "face": "Rh(211)", "about": "Part of a network of reactions for the thermal atomic layer deposition of Rh on itself. The slab was cut from the crystal at rev-vdW-DF2's lattice (a = 3.811 Å), and is 8.4 Å thick, with its lowest 50% of atoms held. It has (111) terraces three atoms wide, between (100) steps. In rev-vdW-DF2's tests of this slab with Cl, CO and an adatom, a finer k-mesh than the energies' moved an energy of adsorption by up to 0.02 eV (1.3%), a wider cell (where the site was the same) by 0.006 eV (0.4%), and more held layers by 0.03 eV (1.7%), where the percentages are of those energies' mean size. The clean slab has no moment in rev-vdW-DF2, but r²SCAN+rVV10 has a magnetic state that is 2 meV an atom lower, which isn't used.", "method": "Plane-wave PAW DFT in our DFT code. rev-vdW-DF2 made the structures and vibrations, from starts that learned potentials proposed, and r²SCAN+rVV10, optB88-vdW and RPBE are single points on those structures. optB88-vdW is close kin to rev-vdW-DF2, so their agreement shows little, and RPBE has no dispersion, so it binds large fragments too weakly. A star marks what is adsorbed. Each fragment is alone in its cell on a clean face, where a film that grows is crowded and rough. Energies are electronic, with no zero-point energy unless they say so. The slab is Rh120, with its lowest 60 atoms held, in a cell of 1.78 nm² by 27.5 Å, with a dipole correction. Its k-mesh is 2×2 shifted for structures and 2×2 shifted for energies, which are extrapolated from a Gaussian smearing of 0.2 eV. Each energy had a search for lower electronic states. rev-vdW-DF2's also tested for a magnet, and the other methods have spin only where it found one. Wavenumbers are with the slab held still, so by the reduced mass the stretch of a bond to one of its atoms is too low, by up to about half where that atom is much the lighter. Reactants and products are each at their lowest found, and apart, from runs that aren't among those timed here. Free molecules and solids were relaxed in rev-vdW-DF2 too, in cells and meshes of their own, and each method has one cutoff for them and the slab. Atoms count as bonded within 1.22 times the sum of their covalent radii plus 0.1 Å, and hollows of different stacking aren't told apart.", "search": "The learned potential PET-MAD began 64 scans, and refined the lowest. Another learned potential climbed from 32 copies of the lowest tops. DFT tried 3 of the lowest paths, and a lower one may exist. Moves between sites and conformers are taken to be faster than the step. One calculator jumped between all these structures, which is the likely cause of any warning on its trajectory's energy.", "known_errors": ["Against 15 barriers of small molecules on Ru, Rh, Ir and NiAl, derived from measurements (three are those of functionals that match molecular beams, one of them RPBE), the mean absolute error was 0.41 eV (46% of the mean size) in rev-vdW-DF2, 0.50 (55%) in r²SCAN+rVV10, 0.35 (39%) in optB88-vdW and 0.16 (18%) in RPBE. On average rev-vdW-DF2 put the 7 from the gas 0.56 eV (77%) too low, the 5 splittings on the surface 0.29 eV (31%) too low and the 3 recombinations 0.28 eV (22%) too high. In rev-vdW-DF2, 29 differences between them of over 0.2 eV (0.87 on average) were 58% off, and 86% had the right sign. So rev-vdW-DF2 missed our pass mark (0.2 eV and 25%, with differences under 50% off and 85% right in sign). RPBE met it. Trends between faces are barely tested. No measured case had a halogen, a precursor or a large ligand, or was on Mo or a silicide.", "In all 26 whole reactions that were checked against tabulated enthalpies (of metal halides, carbonyls and RuO₄), all four methods put the way from the gaseous precursor to the film too far uphill, by a mean 1.6 to 1.9 eV a molecule (47% to 57% of the mean size). Their spread doesn't show this error, and how it's shared among the steps is unknown.", "A random 162 steps were searched again on PET-MAD alone, about three times as hard and from another seed. In rev-vdW-DF2 its top was over 0.1 eV lower (about 14% of a typical barrier) in 24, and that much higher in 11. Only 10 of the lower ones were converged saddles that lead to the products, and those were at most 0.5 eV lower.", "As a test of the program alone, VASP made r²SCAN+rVV10 single points on the same structures for 1099 steps of smaller fragments without spin. Its barriers differed from our DFT code's by a mean 0.004 eV (0.6% of their mean size), and by at most 0.03."], "outcome": "On the lowest proposed path DFT couldn't converge this step's saddle, so the barrier is only an estimate, which may be too high or too low. The top is no stationary point: DFT relaxed it with its reacting coordinates held where PET-MAD's path was highest, and with springs on any other bond within the adsorbate that was about to part. Its distances from the slab were held too, as a first relaxation slid away from that point or was otherwise unsound. ", "reaction_energy_eV": {"rev-vdW-DF2": -0.15, "r²SCAN+rVV10": -0.18, "optB88-vdW": -0.04, "RPBE": -0.33, "range": "0.29 eV, 166% of their mean size (0.14 eV without RPBE)", "signs": "agree"}, "in_rev-vdW-DF2": {"apart": {"Al(acac)(CH3)2*": "Al to 4 Rh; C to 1 Rh (×4); H to 1 Rh; O to 1 Rh", "Al(CH3)2*": "Al to 5 Rh; C to 1 Rh (×2)", "acac*": "O to 1 Rh (×2); C to 1 Rh (×2)"}, "at_the_top": {"bonds_to_the_slab_Å": {"Al1–Rh(s)": [2.36, 2.48, 2.62, 3.0, 3.15], "C2–Rh(s)": [2.41], "C6–Rh(s)": [2.25], "C14–Rh(s)": [2.19], "O15–Rh(s)": [2.06], "C16–Rh(s)": [2.13], "C18–Rh(s)": [2.32], "O23–Rh(s)": [2.09]}, "own_bonds_Å": {"Al1–C2": 2.02, "Al1–C6": 2.11, "C10–C14": 1.51, "C14–O15": 1.32, "C14–C16": 1.46, "C16–C18": 1.47, "C18–C19": 1.51, "C18–O23": 1.33}, "bader_charge_e": 0.3, "bader_charges_e": {"Al1": 2.18, "C6": -0.57, "C10": 0.03, "C14": 0.62, "O15": -1.02, "C16": -0.11, "C18": 0.59, "C19": 0.01, "O23": -1.1}, "work_function_eV": {"clean": 5.14, "with_it": 4.55}, "d_band_centre_of_the_bonded_atoms_when_clean_eV": -1.77, "largest_move_of_a_slab_atom_Å": 0.23, "wavenumbers_cm-1": "155i 78 84 91 101 136 143 150 164 182 186 199 220 225 242 244 258 272 301 304 358 413 436 445 481 494 540 570 583 609 625 706 808 846 870 949 966 985 989 1099 1155 1165 1206 1234 1259 1307 1334 1340 1345 1357 1375 1391 1403 1410 1413 1426 2676 2858 2886 2909 2925 2943 2948 2987 2995 3004 3014 3016 3030"}}, "notes": ["Whatever has over nine atoms other than H is in a wider cell than the rest. Each energy is taken against its own cell's clean slab.", "In RPBE the reactant lies above the free molecule at this structure, so that method's rates here mean little.", "No barrier was sought between the gas and its adsorbed state."], "run_times": ["a search for a fragment's poses with the learned potential PET-MAD (143 atoms): 1,617 s on 16 vCPUs (AMD EPYC).", "a search for a step's saddles with the learned potential PET-MAD (143 atoms): 8,851 s on 16 vCPUs (AMD EPYC).", "rev-vdW-DF2 search for a saddle and its ends in our DFT code, with the learned potential PET-MAD choosing the steps (143 atoms): 28,084 s on 16 vCPUs (Intel Xeon).", "rev-vdW-DF2 relaxation of a slab in our DFT code (120 atoms): 124 s on 16 vCPUs (AMD EPYC).", "rev-vdW-DF2 single point on a slab in our DFT code, with a search for lower electronic states, 3 runs (120 to 143 atoms): 92 to 717 s each on 16 vCPUs (AMD EPYC, Intel Xeon).", "r²SCAN+rVV10 single point on a slab in our DFT code, with a search for lower electronic states, 2 runs (120 to 143 atoms): 231 to 675 s each on 16 vCPUs (AMD EPYC, Intel Xeon).", "optB88-vdW single point on a slab in our DFT code, with a search for lower electronic states, 2 runs (120 to 143 atoms): 150 to 225 s each on 16 vCPUs (AMD EPYC).", "RPBE single point on a slab in our DFT code, with a search for lower electronic states, 2 runs (120 to 143 atoms): 76 to 233 s each on 16 vCPUs (AMD EPYC, Intel Xeon).", "searches for saddles and their ends with a learned potential, and not DFT (143 atoms): 26 s on one shared H100.", "rev-vdW-DF2 relaxation of a held top in our DFT code, with the learned potential PET-MAD choosing the steps (143 atoms): 343 s on 16 vCPUs (Intel Xeon).", "rev-vdW-DF2 force constants of an adsorbate by finite differences in our DFT code, 4 runs (143 atoms): 2,458 to 3,867 s each on 16 vCPUs (AMD EPYC, Intel Xeon)."]}